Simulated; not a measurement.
{"formula": "BaCu3Rh4O12", "space_group": "Im-3", "property": "optical response and colour of a metal", "method": {"name": "r²SCAN+U (U = 3 eV on Cu)", "program": "dft", "known_error": "In our tests on 21 metals, its reflectance near 633 nm missed the measured one by 4 percentage points in the median, but by 19 to 28 in copper, TiN and AuAl₂, and in an earlier test by 38 in VN."}, "notes": ["The spectrum is that of independent particles, without local fields or spin–orbit coupling. The free electrons' damping isn't calculated, but taken as 0.1 eV. The transitions between bands are smeared by 0.1 eV, and their lifetimes, which would smooth peaks and dips, are left out.", "A reflectance is a flat surface's at normal incidence, and the colour is that of its mirror reflection in daylight. They and ε are means over polarisations. The film is free-standing and has that mean ε, and the sunlight is AM1.5G. The sphere is far smaller than the wavelength, and a value for a range is a mean over photon energy.", "These are the figures of the magnetic order that is given, and can change much with that order. The plasma energy and colour can be far off if the moments are false.", "The lowest plasmon is taken as the first energy at which ε₁ rises through zero with an ε₂ under 2, or under 5 if that zero is sharp. The strongest peak of energy loss can lie far higher. Over 8 eV ε₁ often grazes zero, so the plasmon can be many eV wide, and another zero could have counted. Its energy hasn't been tested against measurement.", "The remaining notes are on the crystal's structure and ground state.", "r²SCAN+U can choose the wrong magnetic order, or give one to a crystal that really has none."], "caution": "The crystal's structure or ground state is in some doubt; see the notes after the results.", "values": {"unscreened_plasma_energy_of_free_electrons_eV": 1.92, "lowest_plasmon_eV": 21.65, "interband_onset_eV": null, "reflectance_percent": {"450 nm": 36, "550 nm": 36, "633 nm": 33, "650 nm": 33}, "permittivity_at_633_nm": {"ε1": 11, "ε2": 6.6}, "interband_ε2": {"0.5 eV": 24, "0.75 eV": 8.9, "1 eV": 4.1, "1.25 eV": 2.1, "1.5 eV": 2.5, "2 eV": 7.0, "3 eV": 8.4, "5 eV": 5.3}, "colour_CIELAB": {"L*": 67, "a*": -4, "b*": -1, "C*": 4}, "sunlight_absorbed_by_an_opaque_piece_percent": 67, "daylight_through_a_10_nm_film_percent": 40, "absorption_of_a_small_sphere_in_water_um2_per_um3": {"400 to 700 nm": 13, "700 to 1350 nm": 5.6}, "mean_interband_ε2_from_800_to_2500_nm": 6.6}, "structure": {"cell": {"a": 7.511}, "sites": [["Ba", "2a", 0, 0, 0], ["Cu", "6b", 0, 0.5, 0.5], ["Rh", "8c", 0.25, 0.25, 0.25], ["O", "24g", 0, 0.1813, 0.3142]], "relaxed_in": "r²SCAN+U (U = 3 eV on Cu)", "starting_structure": "a calculated one from the Alexandria database"}, "ground_state": {"method": "r²SCAN+U", "program": "dft", "energy_above_hull_meV_per_atom": 56, "magnetic_order": "ferromagnetic"}, "notes_on_the_results": {"notes": ["The mean ε₁ first rises through zero at 0.97 eV, but with an ε₂ of 4.9 that is too damped to count as a plasmon. With such a loss a zero counts only if its width is under a fifth of its energy, and this one's width is 0.50 eV. The lowest zero that is sharp, or has little loss, is the plasmon at 21.65 eV.", "Up to 8 eV, the mean ε₂ of the transitions between bands has local peaks of 12 at 2.5 eV and 10 at 4.1 eV. It is already over 1 at 0.3 eV, the lowest energy that is looked at, so no onset is given. A clear window, in which it stays under 1 just above the plasmon, is looked for only where the plasmon lies under 5 eV.", "Between 0.5 and 5 eV, a small sphere of it in water absorbs with its most prominent peak at 0.91 eV, where its cross-section for each volume is 15 μm² per μm³ and ε is −1.2 + 5.7i. By 5 eV that cross-section has risen further, to 67. The sphere's plasmon needs ε₁ near −3.5 and a small ε₂.", "The remaining notes are on the crystal's structure and ground state.", "The Rh ions lie on a symmetry axis and, by a rough count from the net moment, may have their d level partly filled, and no run started from a Jahn–Teller distortion that alternates from ion to ion. So r²SCAN+U could have missed a gap that needs such a distortion, or an order of the orbitals or charges.", "The crystal comes out as a metal with its U, which suits insulators: a U favours moments, and an order of charges or orbitals that would open a gap can be missed.", "The ground state leaves out spin–orbit coupling, which is strong on Rh, and can change or remove the moments, and with them the order and any gap."]}, "run_times": {"this_property": ["r²SCAN+U single point with independent-particle optics (20 atoms, 8×8×8 k-mesh, 203 bands, k·p interpolation between the k-points, spin-polarised): 2.5 min on 16 vCPUs (Intel Xeon)."]}}